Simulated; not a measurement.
{"formula": "Sr3RhTi2O9", "space_group": "P-3m1", "property": "band gap", "method": {"name": "HSE06, without phonons or spin–orbit coupling", "program": "dft", "known_error": "In our one test on a magnet of a 4d or 5d metal HSE06's gap was about 2 eV wider than the measured one, and in 44 magnetic insulators of 3d metals it missed by 0.7 eV on average."}, "notes": ["The least direct gap is taken within one spin.", "HSE06's band edges were sought on its k-mesh, at points where the ground state's bands lie at or near their edges, and where its own levels pointed to a narrower gap. So a place that symmetry doesn't fix is usually taken from those bands, and is only rough.", "An atomic sphere holds only a third to three quarters of a 4d or 5d ion's spin.", "Coordinates of k are in the reciprocal axes of the conventional cell.", "The remaining notes are on the crystal's structure and ground state.", "Without a U, r²SCAN can turn an insulating oxide or halide with moments into a metal.", "r²SCAN can give a metal moments that are too large, or that the real one lacks, and can choose the wrong order."], "caution": "Some of these results are doubtful; see the notes after them.", "values": {"band_gap_eV": 0.47, "gap_type": "indirect", "valence_top_at": "L", "conduction_bottom_at": "Γ", "least_direct_gap_eV": 1.39, "least_direct_gap_at": "near k = (0, 0.2, 0.25)", "sizes_of_the_largest_moments_within_atomic_spheres_μB": {"Rh": 0.56}}, "structure": {"cell": {"a": 5.525, "c": 6.774}, "sites": [["Sr", "1a", 0, 0, 0], ["Sr", "2d", "1/3", "2/3", 0.3341], ["Rh", "1b", 0, 0, 0.5], ["Ti", "2d", "1/3", "2/3", 0.8336], ["O", "3e", 0.5, 0, 0], ["O", "6i", 0.1678, 0.8322, 0.6684]], "relaxed_in": "r²SCAN", "starting_structure": "a calculated one from the Alexandria database"}, "ground_state": {"method": "r²SCAN", "program": "dft", "energy_above_hull_meV_per_atom": 0, "band_gap_eV": 0.0, "magnetic_order": "ferromagnetic"}, "notes_on_the_results": {"notes": ["Both edges belong to the minority spin.", "HSE06's state is the lower of two that were found with the d or f orbitals filled differently, by 14 meV per atom.", "HSE06 can hold up moments and open a false gap in a compound of a 4d or 5d metal that is really a metal, as many ruthenates and molybdates are.", "The remaining notes are on the crystal's structure and ground state.", "The Rh ions lie on a symmetry axis and, by a rough count from the net moment, may have their d level partly filled. Uniform strains that split it led to no clearly lower state, but no run started from a Jahn–Teller distortion that alternates from ion to ion. So r²SCAN could have missed a gap that needs such a distortion, or an order of the orbitals or charges.", "The ground state's Fermi level lies about 0.2 eV below a gap of about 1.8 eV, with 1 hole between them for every 15 atoms.", "The ground state leaves out spin–orbit coupling, which is strong on Rh, and can change or remove the moments, and with them the order and any gap."]}, "run_times": {"this_property": ["HSE06 single point with band energies, 3 runs (15 atoms, 100 k-points, spin-polarised): from 2.9 min (bands at 5 k-points) to 10 min (bands at 20 k-points) on 16 vCPUs (AMD EPYC), summing to 17 min.", "PBEsol+U single point, 6 runs (15 atoms, 18 k-points, spin-polarised): 7 to 11 s each on 4 vCPUs (AMD EPYC), summing to 55 s.", "PBEsol+U search for the lowest filling of the orbitals (15 atoms, 18 k-points, spin-polarised, light settings): 71 s on 4 vCPUs (AMD EPYC).", "Together these used 4.6 vCPU-hours."]}}